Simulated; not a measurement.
{"formula": "Pd2Ag5Au5", "space_group": "C2/m", "property": "optical response and colour of a metal", "method": {"name": "r²SCAN", "program": "dft", "known_error": "In our tests on 21 metals, its reflectance near 633 nm missed the measured one by 4 percentage points in the median, but by 19 to 28 in copper, TiN and AuAl₂, and in an earlier test by 38 in VN."}, "notes": ["The spectrum is that of independent particles, without local fields or spin–orbit coupling. The free electrons' damping isn't calculated, but taken as 0.1 eV. The transitions between bands are smeared by 0.1 eV, and their lifetimes, which would smooth peaks and dips, are left out.", "A reflectance is a flat surface's at normal incidence, and the colour is that of its mirror reflection in daylight. They and ε are means over polarisations. The film is free-standing and has that mean ε, and the sunlight is AM1.5G. The sphere is far smaller than the wavelength, and a value for a range is a mean over photon energy.", "r²SCAN puts the filled d bands of Ag and Au too high, so any transitions from them begin too low, in a true metal by some tenths of an eV.", "The lowest plasmon is taken as the first energy at which ε₁ rises through zero with an ε₂ under 2, or under 5 if that zero is sharp."], "values": {"unscreened_plasma_energy_of_free_electrons_eV": 6.43, "least_unscreened_plasma_energy_over_polarisations_eV": 6.0, "polarisation_of_plasmon_and_onset": "in the direction in which the crystal conducts best", "lowest_plasmon_eV": null, "interband_onset_eV": null, "reflectance_percent": {"450 nm": 53, "550 nm": 62, "633 nm": 69, "650 nm": 70}, "permittivity_at_633_nm": {"ε1": -11, "ε2": 10}, "interband_ε2": {"0.5 eV": 76, "0.75 eV": 33, "1 eV": 23, "1.25 eV": 15, "1.5 eV": 12, "2 eV": 9.8, "3 eV": 7.6, "5 eV": 4.5}, "plasmonic_quality_−ε1/ε2_at_633_nm": 1.0, "colour_CIELAB": {"L*": 83, "a*": 1, "b*": 9, "C*": 9}, "sunlight_absorbed_by_an_opaque_piece_percent": 27, "daylight_through_a_10_nm_film_percent": 38, "width_of_hyperbolic_range_eV": 0.0, "absorption_of_a_small_sphere_in_water_um2_per_um3": {"400 to 700 nm": 27, "700 to 1350 nm": 3.6}, "mean_interband_ε2_from_800_to_2500_nm": 27}, "structure": {"cell": {"a": 12.246, "b": 4.1, "c": 9.056, "beta": 116.75}, "sites": [["Pd", "4i", 0.1671, 0, 0.4993], ["Ag", "2a", 0, 0, 0], ["Ag", "4i", 0.0821, 0, 0.7462], ["Ag", "4i", 0.2512, 0, 0.2553], ["Au", "2d", 0, 0.5, 0.5], ["Au", "4i", 0.3335, 0, 0.9998], ["Au", "4i", 0.4132, 0, 0.7432]], "relaxed_in": "r²SCAN", "starting_structure": "a calculated one from the Alexandria database"}, "ground_state": {"method": "r²SCAN", "program": "dft", "energy_above_hull_meV_per_atom": 4, "magnetic_order": "none"}, "notes_on_the_results": {"notes": ["The free electrons' plasma energy is 6.43 eV (6.8 at 56° from c, 6.5 at 29° from a and 6.0 along b). The plasmon is given for light polarised in the direction in which the crystal conducts best. That polarisation's ε₁ first rises through zero at 6.19 eV, but with an ε₂ of 3.5 that is too damped to count as a plasmon. With such a loss a zero counts only if its width is under a fifth of its energy, and this one's width is more than that energy. That polarisation has no plasmon up to 24 eV.", "For light polarised in the direction in which the crystal conducts best, the ε₂ of the transitions between bands is already over 1 at 0.3 eV, the lowest energy that is looked at, so no onset is given.", "At 633 nm, depending on the polarisation, the reflectance runs from 65 to 71%, a contrast of 6 points.", "The absorption of a small sphere of it in water has no strong, clear peak between 0.5 and 5 eV, but rises to 88 μm² per μm³ by 5 eV. The sphere's plasmon needs ε₁ near −3.5 and a small ε₂.", "From 6.08 eV to 6.51 eV, ε₁ is negative for one polarisation and positive for another. But to count as hyperbolic it has to be larger in size than ε₂ in both, and no such range is 0.05 eV wide. Within that stretch it comes nearest at 6.28 eV, where ε is −0.08 + 3.5i at 8° from a and 0.07 + 3.5i nearly perpendicular to the ab plane."]}, "run_times": {"this_property": ["r²SCAN single point with independent-particle optics (12 atoms, 288 k-points, 186 bands, k·p interpolation between the k-points): 1.8 min on 16 vCPUs (Intel Xeon)."]}}